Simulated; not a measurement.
{"formula": "NbMnPd4", "space_group": "C2/m", "property": "magnetocrystalline anisotropy and orbital moments", "method": {"name": "r²SCAN with spin–orbit coupling, in the projected form, by second variation, summed by tetrahedra", "program": "dft", "known_error": "On 20 ferromagnetic metals in our tests, given their measured structures and orders, it had the measured easy direction for 16 and the anisotropy constant within a factor of two for 10, but another order can reverse its sign. r²SCAN has no unique form for spins that can tilt. On 60 random magnets with small cells, in the DFT code but with smearing, older PAW data and coarser k-meshes, the spin–orbit part in its multicollinear form, which we trust less, differed from the projected form's by a median of 21%, and had the other sign for 6. In the projected form, second variation came within 10% of self-consistent runs for 56 of the 58 of those that had both."}, "notes": ["The anisotropy is for 0 K, and includes the dipolar energy. We haven't tested the orbital moments against measurements.", "The remaining notes are on the crystal's structure and ground state.", "r²SCAN can give a metal moments that are too large, or that the real one lacks, and can choose the wrong order."], "structure": {"cell": {"a": 9.309, "b": 2.813, "c": 7.665, "beta": 114.37}, "sites": [["Nb", "2a", 0, 0, 0], ["Mn", "2c", 0, 0, 0.5], ["Pd", "4i", 0.3316, 0, 0.1702], ["Pd", "4i", 0.339, 0, 0.6644]], "relaxed_in": "r²SCAN", "starting_structure": "a calculated one from the Alexandria database"}, "values": {"anisotropy_constant_MJ_per_m3": 0.19, "anisotropy_energy_meV_per_magnetic_atom": 0.11, "easy_axis": "[1 −0.04 0.34]", "hard_axis": "[0.06 1 0.42]", "direction_is_clear_of_the_k_point_error": true, "orbital_moments_μB": {"spins along [1 −0.04 0.34]": {"Mn": 0.02}, "spins along [−0.04 1 −0.35]": {"Mn": 0.012}}}, "ground_state": {"method": "r²SCAN", "program": "dft", "energy_above_hull_meV_per_atom": 73, "magnetic_order": "antiferromagnetic"}, "notes_on_the_results": {"notes": ["In the calculated order, spins are opposed in all of the Mn–Mn pairs at 2.81 Å. The real crystal's pattern can be another.", "Spin–orbit coupling is added to the collinear state by second variation. In r²SCAN the spin moments within atomic spheres are Mn ±4.12 μB.", "The easiest direction is [1 −0.04 0.34]. Spins along [−0.04 1 −0.35] cost 0.110 meV per magnetic atom more, and along [0.06 1 0.42], the hardest, 0.251. The barrier between the first two is K = 0.193 MJ/m³, to within about 0.016 from the k-points and how they are summed. The order has less symmetry than the crystal, and this is for the domain whose spins are reversed by the shortest step along [110] and kept by that along [1 −1 0].", "In meV per magnetic atom, the energy along [−0.04 1 −0.35] less that along [1 −0.04 0.34] is made of +0.043 from spin–orbit coupling in second variation with smearing, +0.003 from removing the smearing and +0.064 from the dipolar fields between the atoms (without a sample's shape). Half the change in each element's spin–orbit energy is Nb −0.011, Mn +0.017, Pd +0.035. That splits what two elements cause together equally between them, and would add up to the first part if second order were exact.", "Orbital moments are means over a site's atoms, projected on orthogonalised (Löwdin) atomic orbitals, in second variation, and positive where parallel to the atom's spin.", "The dipolar part is summed over the spin density of the run without spin–orbit coupling. It leaves out each atom's field on itself, taking an atom to be all the points that lie nearest to it. With touching spheres as the atoms, it would be +0.065 meV per magnetic atom, in place of +0.064.", "In its projected form, r²SCAN sees the spin density only along the direction that is being tested, so a tilt of the spins away from that direction has no exchange field.", "The finest k-mesh has 1,920 points. The directions' energies are summed on it by tetrahedra, which have no smearing but converge more slowly with the k-mesh. The density, the spin and orbital moments and the elements' shares have a Gaussian smearing of 0.1 eV. The PAW data and the cutoff, of 528 eV, are the defaults of the DFT code."]}, "run_times": {"this_property": ["r²SCAN single point (12 atoms, 240 k-points, spin-polarised): 29 s on 16 vCPUs (Intel Xeon).", "NumPy and SciPy, dipolar sum over the spin density: 8 s on 16 vCPUs (Intel Xeon).", "r²SCAN single point with force-theorem magnetic anisotropy, continued from the converged state (12 atoms, 240 k-points, 1,920-point k-mesh for the non-self-consistent bands, spin-polarised): 11 min on 16 vCPUs (Intel Xeon).", "Together these used 3.1 vCPU-hours."]}}